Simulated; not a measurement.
{"formula": "La7Ru3", "space_group": "Pnma", "property": "electric field gradients and quadrupole couplings", "method": {"name": "r²SCAN", "program": "dft", "known_error": "In our tests on 74 crystals, 83 quadrupole couplings of various elements lay typically 10% from the measured ones, and within 25% four times in five, though small ones can be far off."}, "notes": ["The gradients are for atoms at rest. Vzz is the tensor's principal value of largest size. A coupling is the size of eQVzz/h, for the isotope's tabulated quadrupole moment Q (Stone, IAEA, INDC(NDS)-0833, 2021). A site's number counts its element's sites in the structure's order."], "caution": "Some of these results are doubtful; see the notes after them.", "values": {"sites": {"La1": {"Vzz_1e21_V_per_m2": 11.7, "asymmetry": 0.18, "Vzz_axis": "towards a neighbouring Ru", "isotope": "139La", "quadrupole_coupling_size_MHz": 58.2, "highest_NQR_line_MHz": 12.4}, "La2": {"Vzz_1e21_V_per_m2": 10.1, "asymmetry": 0.52, "Vzz_axis": "towards a neighbouring Ru", "isotope": "139La", "quadrupole_coupling_size_MHz": 50.2, "highest_NQR_line_MHz": 10.5}, "La3": {"Vzz_1e21_V_per_m2": -8.1, "asymmetry": 0.58, "Vzz_axis": "at 81° to its shortest bond (to Ru)", "isotope": "139La", "quadrupole_coupling_size_MHz": 40.3, "highest_NQR_line_MHz": 8.34}, "La4": {"Vzz_1e21_V_per_m2": -5.25, "asymmetry": 0.87, "Vzz_axis": "towards a neighbouring Ru", "isotope": "139La", "quadrupole_coupling_size_MHz": 26.2, "highest_NQR_line_MHz": 5.15}, "Ru1": {"Vzz_1e21_V_per_m2": 10.1, "asymmetry": 0.23, "isotope": "101Ru", "quadrupole_coupling_size_MHz": 113, "highest_NQR_line_MHz": 33.4}, "Ru2": {"Vzz_1e21_V_per_m2": 10.7, "asymmetry": 0.24, "isotope": "101Ru", "quadrupole_coupling_size_MHz": 119, "highest_NQR_line_MHz": 35.2}}}, "structure": {"cell": {"a": 7.28, "b": 23.888, "c": 6.854}, "sites": [["La", "4c", 0.1624, 0.25, 0.1318], ["La", "8d", 0.0835, 0.6138, 0.6398], ["La", "8d", 0.1703, 0.5239, 0.1783], ["La", "8d", 0.2133, 0.6747, 0.1803], ["Ru", "4c", -0.0232, 0.25, 0.525], ["Ru", "8d", 0.1054, 0.0958, 0.9772]], "relaxed_in": "r²SCAN", "starting_structure": "a calculated one from the Materials Project"}, "ground_state": {"method": "r²SCAN", "program": "dft", "energy_above_hull_meV_per_atom": 3, "magnetic_order": "none"}, "notes_on_the_results": {"notes": ["At Ru1 and Ru2, a coarser mesh of k-points may change the gradient by up to a quarter, or by 0.04 × 10²¹ V/m² where it is small.", "Where the asymmetry is near 1, Vzz's sign and axis say little.", "The remaining notes are on the crystal's structure and ground state.", "Learned potentials relaxed some other structures of this formula and put them higher, and DFT didn't calculate them, so one may still be lower."]}, "run_times": {"this_property": ["r²SCAN single point with electric field gradients, 2 runs (40 atoms): 74 s (50 k-points) and 76 s (96 k-points) on 16 vCPUs (AMD EPYC)."]}}